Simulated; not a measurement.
{"formula": "ScTa2Ru", "space_group": "Immm", "property": "orbital make-up of the electronic states", "method": {"name": "r²SCAN, with Löwdin's projections of the states", "program": "our DFT code", "known_error": "In our tests on 61 crystals, our DFT code and VASP agreed within 0.05 eV on a centre and 1 point on a share nine times in ten, but another choice of orbitals often changes a share by 10 to 60% of itself, and typically moves a centre by 0.1 eV, or by 0.3 for an early metal's d and 0.7 for a metal's p."}, "notes": ["Our DFT code projects the states on free atoms' orbitals, made orthogonal by Löwdin's method, and our own script averages over energy, so counts and shares are approximate.", "A shell's centre is the mean energy of the middle 80% of its filled states, over all its element's atoms, and its marks are the means around their 10% and 90% points. Its count includes its share of the bonds, so a formally empty shell has one too.", "Energies are from the Fermi level, and states are counted down to −12 eV, or −17 for Sc 3d and Ta 5d. A shell may have gaps between its marks, so its centre is a mean and needn't be a level. Weight in a distant band can pull a mark far out, and the centre too.", "Densities of states are of both spins, and are converged to about 5%, except beside narrow peaks and in dips. Those at the Fermi level are averaged over about 0.1 eV, so beside a steep edge they take in its tail.", "The rest of the states lies in shells that aren't named, such as most elements' outer s, or in no orbital, as between the atoms. Most metals' empty p shells aren't projected on, so their neighbours' counts and shares take in part of that weight.", "The d shell of Sc is wide enough to take in part of the neighbours' states, so its weight in the filled states and at the Fermi level can be too high.", "These states are calculated without spin–orbit coupling, which would split Ta 5d."], "structure": {"cell": {"a": 3.199, "b": 4.529, "c": 9.61}, "sites": [["Sc", "2a", 0, 0, 0], ["Ta", "4j", 0.5, 0, 0.2679], ["Ru", "2c", 0.5, 0.5, 0]], "relaxed_in": "r²SCAN", "starting_structure": "a calculated one from the Alexandria database"}, "values": {"filled_shells": {"Sc 3d": {"electrons_per_atom": 1.8, "centre_eV": -1.94, "lower_mark_eV": -3.9, "upper_mark_eV": -0.4}, "Ta 5d": {"electrons_per_atom": 4.0, "centre_eV": -1.94, "lower_mark_eV": -3.8, "upper_mark_eV": -0.4}, "Ru 4d": {"electrons_per_atom": 7.4, "centre_eV": -2.52, "lower_mark_eV": -3.9, "upper_mark_eV": -1.2}}, "states_at_the_fermi_level_per_eV_per_atom": 0.7, "mean_states_per_eV_per_atom_in_ranges_from_the_fermi_level": {"−1.5 to 0 eV": 1.0, "−0.3 to 0 eV": 0.88, "0 to 0.3 eV": 0.6, "0 to 1.5 eV": 0.57}, "shares_at_the_fermi_level_percent": {"Ta 5d": 59, "Sc 3d": 14, "Ru 4d": 11, "the rest": 15}, "states_at_the_fermi_level_per_eV_per_atom_of_its_element": {"Sc 3d": 0.4, "Ta 5d": 0.82, "Ru 4d": 0.32}}, "ground_state": {"method": "r²SCAN", "program": "our DFT code", "energy_above_hull_meV_per_atom": 87, "magnetic_order": "none"}, "notes_on_the_results": {"notes": ["Within 1.5 eV of the Fermi level the density of states, per eV and atom and averaged over about 0.1 eV, is highest (1.34) at the upper end of that range. Within 1.5 eV of the Fermi level it is lowest (0.35) at +0.85 eV."]}, "run_times": {"this_property": ["Our DFT code, r²SCAN single point with density of states (4 atoms, 12×12×12 k-mesh, 22×22×22 k-mesh for the density of states): 23 s on 16 vCPUs (AMD EPYC)."]}}